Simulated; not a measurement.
{"formula": "CaLaCrTiO6", "space_group": "Pc", "property": "altermagnetism and spin splitting", "method": {"name": "r²SCAN+U (U = 1 eV on Cr and 1.4 eV on Ti)", "program": "dft", "known_error": "Its classing of a given order agreed with a second analysis for all 137 antiferromagnets in our tests, and r²SCAN overstated the largest splitting by 40% in the one metal that we set against photoemission (Yang et al., arXiv:2405.12575)."}, "notes": ["These values belong to the calculated collinear order, which may well not be the real one, and another order would have others.", "A mean splitting is over a k-mesh with points where symmetry allows no splitting, which in our tests made it typically 5% too low, and can hide most of a small one.", "The remaining notes are on the crystal's structure and ground state.", "In our tests on oxides, the gap in r²SCAN with a U missed measured ones by 0.5 eV on average, and was about as often too wide as too narrow.", "r²SCAN+U can choose the wrong magnetic order, or give one to a crystal that really has none."], "structure": {"cell": {"a": 5.449, "b": 5.483, "c": 9.446, "beta": 125.23}, "sites": [["Ca", "2a", 0, 0.2113, 0], ["La", "2a", 0.4877, 0.2764, 0.5009], ["Cr", "2a", 0.7414, 0.2509, 0.2499], ["Ti", "2a", 0.2432, 0.25, 0.7515], ["O", "2a", 0.0602, 0.0304, 0.2857], ["O", "2a", 0.4128, 0.4658, 0.2102], ["O", "2a", 0.4869, 0.0322, 0.7157], ["O", "2a", 0.5663, 0.2625, 0.9985], ["O", "2a", 0.9279, 0.2328, 0.502], ["O", "2a", 0.9963, 0.4611, 0.7896]], "relaxed_in": "r²SCAN+U (U = 1 eV on Cr and 1.4 eV on Ti)", "starting_structure": "a calculated one from the Materials Project"}, "values": {"is_altermagnet": true, "largest_spin_moment_within_a_sphere_μB": 2.37, "wave_type": "d", "mean_splitting_in_the_top_1_eV_of_filled_states_eV": 0.013, "mean_splitting_in_the_bottom_1_eV_of_empty_states_eV": 0.014, "largest_splitting_in_those_filled_states_eV": 0.079, "is_clearly_below_other_sorts_of_order": false, "best_other_order_less_best_altermagnet_meV_per_magnetic_atom": -0.1}, "ground_state": {"method": "r²SCAN+U", "program": "dft", "energy_above_hull_meV_per_atom": 2, "magnetic_order": "antiferromagnetic"}, "notes_on_the_results": {"notes": ["In the calculated order, spins are opposed in 4/5 of the Cr–Cr pairs at 5.46 Å and in none at 5.48 Å. The real crystal's pattern can be another.", "It is an altermagnet, of d-wave type. No translation or inversion takes one spin's atoms to the other's, but a glide reflection does. So the two spins' bands are split, with a sign that changes across two surfaces through Γ. Of the orders that were searched, the best that isn't an altermagnet lies within 0.5 meV per Cr of it, which is too close to rank. That compares the best order of each sort on the structure and k-points of the search's rougher runs, and so leaves out what each gains by relaxing. The two oppose about the same shares of the near pairs of spins, so a list of orders by those shares may show them as one. An order that alternates from cell to cell is no altermagnet. For each of the 7 distinct ways to double the cell, the one that is most like this order was also run, with no atom moved from this order's own relaxed structure. The lowest of those, which alternates across the (1 1 −2) planes, lies within 0.5 meV per Cr of it, which is too close to rank. The energy that is given for the best other order counts the lowest of the doubled cells too.", "The splittings leave out spin–orbit coupling, and are between each band and the same band of the other spin at its k-point. The largest splitting found in the top 1 eV of the filled states is 0.079 eV, between −0.39 and −0.31 eV from the valence top, at a point near k = (0.33, 0.17, 0). Bands are paired in order of energy, which understates a splitting where they cross. Here k is in the reciprocal axes of the conventional cell."]}, "run_times": {"this_property": ["r²SCAN+U single point, 8 runs (spin-polarised): from 31 s to 70 s (both of those: 40 atoms, 48 k-points) on 16 vCPUs (AMD EPYC), summing to 6.7 min."]}}